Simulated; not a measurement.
{"formula": "SrPt2AlSn", "space_group": "P2_1/m", "property": "optical response and colour of a metal", "method": {"name": "r²SCAN", "program": "dft", "known_error": "In our tests on 21 metals, its reflectance near 633 nm missed the measured one by 4 percentage points in the median, but by 19 to 28 in copper, TiN and AuAl₂, and in an earlier test by 38 in VN."}, "notes": ["The spectrum is that of independent particles, without local fields or spin–orbit coupling. The free electrons' damping isn't calculated, but taken as 0.1 eV. The transitions between bands are smeared by 0.1 eV, and their lifetimes, which would smooth peaks and dips, are left out.", "A reflectance is a flat surface's at normal incidence, and the colour is that of its mirror reflection in daylight. They and ε are means over polarisations. The film is free-standing and has that mean ε, and the sunlight is AM1.5G. The sphere is far smaller than the wavelength, and a value for a range is a mean over photon energy.", "The lowest plasmon is taken as the first energy at which ε₁ rises through zero with an ε₂ under 2, or under 5 if that zero is sharp. The strongest peak of energy loss can lie far higher. Over 8 eV ε₁ often grazes zero, so the plasmon can be many eV wide, and another zero could have counted. Its energy hasn't been tested against measurement."], "structure": {"cell": {"a": 4.549, "b": 4.493, "c": 10.579, "beta": 91.43}, "sites": [["Sr", "2e", 0.2372, 0.25, 0.2522], ["Pt", "2e", 0.2588, 0.25, 0.6129], ["Pt", "2e", 0.7892, 0.25, 0.0007], ["Al", "2e", 0.7527, 0.25, 0.5003], ["Sn", "2e", 0.2818, 0.25, 0.8683]], "relaxed_in": "r²SCAN", "starting_structure": "a calculated one from the Open Quantum Materials Database"}, "values": {"unscreened_plasma_energy_of_free_electrons_eV": 4.66, "least_unscreened_plasma_energy_over_polarisations_eV": 3.9, "polarisation_of_plasmon_and_onset": "in the direction in which the crystal conducts best", "lowest_plasmon_eV": 12.72, "interband_onset_eV": null, "reflectance_percent": {"450 nm": 46, "550 nm": 59, "633 nm": 62, "650 nm": 63}, "permittivity_at_633_nm": {"ε1": -6.7, "ε2": 11}, "interband_ε2": {"0.5 eV": 75, "0.75 eV": 51, "1 eV": 33, "1.25 eV": 20, "1.5 eV": 17, "2 eV": 11, "3 eV": 7.6, "5 eV": 6.1}, "plasmonic_quality_−ε1/ε2_at_633_nm": 0.6, "colour_CIELAB": {"L*": 81, "a*": -2, "b*": 11, "C*": 11}, "sunlight_absorbed_by_an_opaque_piece_percent": 34, "daylight_through_a_10_nm_film_percent": 38, "width_of_hyperbolic_range_eV": 0.0, "absorption_of_a_small_sphere_in_water_um2_per_um3": {"400 to 700 nm": 29, "700 to 1350 nm": 5.4}, "mean_interband_ε2_from_800_to_2500_nm": 36}, "ground_state": {"method": "r²SCAN", "program": "dft", "energy_above_hull_meV_per_atom": 76, "magnetic_order": "none"}, "notes_on_the_results": {"notes": ["The free electrons' plasma energy is 4.66 eV (5.1 along b, 4.9 at 11° from a and 3.9 at 12° from c). The plasmon is given for light polarised in the direction in which the crystal conducts best. That polarisation's ε₁ first rises through zero at 4.41 eV, but with an ε₂ of 4.8 that is too damped to count as a plasmon. With such a loss a zero counts only if its width is under a fifth of its energy, and this one's width is 3.52 eV. The lowest zero that is sharp, or has little loss, is the plasmon at 12.72 eV.", "For light polarised in the direction in which the crystal conducts best, the ε₂ of the transitions between bands is already over 1 at 0.3 eV, the lowest energy that is looked at, so no onset is given. A clear window, in which it stays under 1 just above the plasmon, is looked for only where the plasmon lies under 5 eV.", "At 633 nm, by axis, ε is −13 + 7.2i along c, −5.1 + 11i along b and −2.2 + 15i perpendicular to the bc plane. Depending on the polarisation, the reflectance runs from 52 to 78%, a contrast of 25 points by the unrounded values.", "Between 0.5 and 5 eV, a small sphere of it in water absorbs with its most prominent peak at 2.72 eV, where its cross-section for each volume is 45 μm² per μm³ and ε is −2.9 + 4.0i for the polarisation that absorbs most. By 5 eV that cross-section has risen further, to 58. The sphere's plasmon needs ε₁ near −3.5 and a small ε₂.", "From 2.99 eV to 4.51 eV, ε₁ is negative for one polarisation and positive for another, and that is the widest of several such stretches. But to count as hyperbolic it has to be larger in size than ε₂ in both, and no such range is 0.05 eV wide. Within that stretch it comes nearest at 3.78 eV, where ε is −2.1 + 6.2i perpendicular to the bc plane and 1.6 + 4.4i along c."]}, "run_times": {"this_property": ["r²SCAN single point with independent-particle optics (10 atoms, 280 k-points, 70-point k-mesh for the optics, 160 bands, k·p interpolation between the k-points): 46 s on 16 vCPUs (Intel Xeon)."]}}